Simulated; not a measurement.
{"formula": "PbSO4", "space_group": "Pnma", "property": "electric field gradients and quadrupole couplings", "method": {"name": "r²SCAN", "program": "dft", "known_error": "In our tests on 74 crystals, 83 quadrupole couplings of various elements lay typically 10% from the measured ones, and within 25% four times in five, though small ones can be far off."}, "notes": ["The gradients are for atoms at rest. Vzz is the tensor's principal value of largest size. A coupling is the size of eQVzz/h, for the isotope's tabulated quadrupole moment Q (Stone, IAEA, INDC(NDS)-0833, 2021). A site's number counts its element's sites in the structure's order.", "Spin–orbit coupling is left out, which can move the gradients at and beside Pb. In our tests it moved some heavy elements' by next to nothing, and Bi's in Bi₂Se₃ by over half.", "We haven't compared a gradient at Pb with measurement, so the known error doesn't cover it.", "The remaining notes are on the crystal's structure and ground state.", "The gap in r²SCAN is typically 20 to 30% too narrow, by our tests.", "With spin–orbit coupling a gap in r²SCAN is usually too narrow, so it needn't be nearer the real one than the gap without."], "caution": "Some of these results are doubtful; see the notes after them.", "values": {"sites": {"Pb": {"Vzz_1e21_V_per_m2": -2.74, "asymmetry": 0.4}, "S": {"Vzz_1e21_V_per_m2": 1.24, "asymmetry": 0.88, "isotope": "33S", "quadrupole_coupling_size_MHz": 2.09, "highest_NQR_line_MHz": 1.17}, "O1": {"Vzz_1e21_V_per_m2": 13.9, "asymmetry": 0.06, "Vzz_axis": "towards a neighbouring S", "isotope": "17O", "quadrupole_coupling_size_MHz": 8.61, "highest_NQR_line_MHz": 2.58}, "O2": {"Vzz_1e21_V_per_m2": 12.8, "asymmetry": 0.29, "Vzz_axis": "along c (towards a neighbouring S)", "isotope": "17O", "quadrupole_coupling_size_MHz": 7.92, "highest_NQR_line_MHz": 2.34}, "O3": {"Vzz_1e21_V_per_m2": 13.2, "asymmetry": 0.07, "Vzz_axis": "towards a neighbouring S", "isotope": "17O", "quadrupole_coupling_size_MHz": 8.15, "highest_NQR_line_MHz": 2.44}}}, "structure": {"cell": {"a": 14.189, "b": 5.238, "c": 4.716}, "sites": [["Pb", "4c", 0.1005, 0.25, 0.2044], ["S", "4c", 0.3651, 0.25, 0.1637], ["O", "4c", 0.27, 0.25, 0.2838], ["O", "4c", 0.3646, 0.25, 0.8505], ["O", "8d", 0.0817, 0.5188, 0.76]], "relaxed_in": "r²SCAN", "starting_structure": "a calculated one from the Materials Project"}, "ground_state": {"method": "r²SCAN", "program": "dft", "energy_above_hull_meV_per_atom": 33, "magnetic_order": "none"}, "notes_on_the_results": {"notes": ["By Löwdin's projections, O1's p orbital along the axis of Vzz holds 1.44 electrons, and the two across it 1.79 each on average; O2's p orbital along the axis of Vzz holds 1.45 electrons, and the two across it 1.77 each on average; O3's p orbital along the axis of Vzz holds 1.44 electrons, and the two across it 1.78 each on average. These counts move charge from anions to cations, so they compare only between sites with like neighbours, and to about 0.03 electron. In our tests such counts followed large changes of a gradient, but not always those of about 10%.", "Where the asymmetry is near 1, Vzz's sign and axis say little.", "The remaining notes are on the crystal's structure and ground state.", "The crystal's relaxation moved far from the starting structure.", "The crystal lies 33 meV per atom above another structure of this formula, a measured one (COD 9015524) in space group Pnma too but with its atoms arranged differently."]}, "run_times": {"this_property": ["r²SCAN single point with electric field gradients (24 atoms, 120 k-points): 8 s on 16 vCPUs (AMD EPYC).", "r²SCAN single point (24 atoms, 120 k-points): 14 s on 16 vCPUs (AMD EPYC).", "Together these used 5.9 vCPU-minutes."]}}